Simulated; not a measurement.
{"formula": "Y3CuS", "space_group": "Pnma", "property": "electric field gradients and quadrupole couplings", "method": {"name": "r²SCAN", "program": "dft", "known_error": "In our tests on 74 crystals, 83 quadrupole couplings of various elements lay typically 10% from the measured ones, and within 25% four times in five, though small ones can be far off."}, "notes": ["The gradients are for atoms at rest. Vzz is the tensor's principal value of largest size. A coupling is the size of eQVzz/h, for the isotope's tabulated quadrupole moment Q (Stone, IAEA, INDC(NDS)-0833, 2021). A site's number counts its element's sites in the structure's order."], "caution": "Some of these results are doubtful; see the notes after them.", "structure": {"cell": {"a": 8.867, "b": 3.785, "c": 14.55}, "sites": [["Y", "4c", 0.0061, 0.25, 0.1114], ["Y", "4c", 0.1595, 0.25, 0.5566], ["Y", "4c", 0.325, 0.25, 0.791], ["Cu", "4c", 0.3976, 0.25, 0.1997], ["S", "4c", 0.1836, 0.25, 0.9577]], "relaxed_in": "r²SCAN", "starting_structure": "a calculated one from the Alexandria database"}, "values": {"sites": {"Y1": {"Vzz_1e21_V_per_m2": -1.98, "asymmetry": 0.35}, "Y2": {"Vzz_1e21_V_per_m2": 2.72, "asymmetry": 0.22}, "Y3": {"Vzz_1e21_V_per_m2": -2.98, "asymmetry": 0.2}, "Cu": {"Vzz_1e21_V_per_m2": -4.2, "asymmetry": 0.23, "Vzz_axis": "along a", "isotope": "63Cu", "quadrupole_coupling_size_MHz": 22.3, "highest_NQR_line_MHz": 11.3}, "S": {"Vzz_1e21_V_per_m2": 0.76, "asymmetry": 0.36, "isotope": "33S", "quadrupole_coupling_size_MHz": 1.27, "highest_NQR_line_MHz": 0.649}}}, "ground_state": {"method": "r²SCAN", "program": "dft", "energy_above_hull_meV_per_atom": 59, "magnetic_order": "none"}, "notes_on_the_results": {"notes": ["By Löwdin's projections, Cu's d orbitals hold 9.68 electrons, and dxy + dx²−y² − (dxz + dyz)/2 − dz² is 0.00, with z along the axis of Vzz. These counts move charge from anions to cations, so they compare only between sites with like neighbours, and to about 0.03 electron. A positive imbalance makes Vzz more positive, but uneven p orbitals, which aren't counted, often outweigh it.", "At Y1, Y2, Y3 and S, a coarser mesh of k-points may change the gradient by up to a quarter, or by 0.04 × 10²¹ V/m² where it is small."]}, "run_times": {"this_property": ["r²SCAN single point with electric field gradients, 2 runs (20 atoms): 24 s (198 k-points) and 30 s (360 k-points) on 16 vCPUs (AMD EPYC).", "r²SCAN single point (20 atoms, 198 k-points): 45 s on 16 vCPUs (Intel Xeon).", "Together these used 26 vCPU-minutes."]}}